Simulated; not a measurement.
{"reaction": "TaCl(NH2)4 → TaCl(NH2)3 + NH2", "what": "Loss of NH2 from tetraamidochlorotantalum as a radical, in the gas", "ligands": {"NH2": "amido"}, "about": "Each species is calculated as one uncharged molecule in vacuum, in its lowest form found, whatever its form in a real solid, liquid or vapour. Molecules are chosen to fill series, and some have never been made.", "series": ["Loss of X from TaClX4 as a radical, in the gas", "Loss of NH2 from Ta(NH2)ₙCl₅₋ₙ as a radical, in the gas"], "method": {"program": "The DFT code, in Gaussian basis sets, with all electrons and scalar relativity (X2C).", "structures": "Shapes, conformers and spins were searched with the learned potential OrbMol-v2. The lowest few of each spin were then relaxed in PBE0-D3(BJ), which also gave the harmonic vibrations. That used x2c-TZVPPall on C and H, and the energies' basis on other atoms.", "energies": "Single points on those structures, each with a search for lower electronic states, in x2c-TZVPPall (quadruple zeta from K on) with added diffuse functions, and with no counterpoise correction. Open shells are unrestricted, and so is a singlet where that lowers it. Each species has the spin that is lowest in ωB97M-V, which is the main method. ωB97M(2) is a double hybrid. Its second-order term can fail badly for a partly filled d shell, above all in the first row.", "CCSD(T)": "On restricted Hartree–Fock orbitals, in x2c-TZVPPall, plus MP2's change on going to x2c-QZVPPall with added diffuse functions. Hf to Hg instead have cc-pwCVTZ-PP and cc-pwCVQZ-PP, with core potentials. The valence is correlated, with any shells just under it, and the rest is frozen. It isn't extrapolated to a complete basis.", "thermal_terms": "An ideal gas at 1 bar, of rigid rotors with PBE0-D3(BJ)'s unscaled harmonic vibrations. The entropy of modes under about 100 cm⁻¹ is damped by Grimme's formula. Only one conformer counts, so entropies and free energies of floppy molecules are rough. All the methods share these terms, and the spin–orbit shift.", "charges_and_bond_orders": "Intrinsic charges and spin populations come from the DFT code's own form of intrinsic atomic orbitals, and bond orders are Wiberg–Mayer indices in similar orbitals.", "spin_orbit_coupling": "Its shift is that of self-consistent two-component PBE0, in a triple-zeta basis with spin–orbit core potentials on heavy atoms. A light degenerate radical has its first-order lowering instead, and a free F, Cl or Br atom has its hydride's shift plus that lowering (an atom's from the DFT code's built-in PBE atom)."}, "check_against_measurements": "This reaction counts as unchecked, as the check had too few cases like it. On 30 measured transition metals' bond enthalpies (nearly all to F, Cl or methyl, and none of them to Zr or Hf), ωB97M-V is off by a mean of 18 kJ/mol (4.8%), and passes the marks that were set beforehand.", "check_of_the_search": "Of 139 random reactions that were searched again, with 2.5 times the effort and other random starts, 0 of 263 species and 2 of 32 saddles came out over 4 kJ/mol lower. The largest fall in a barrier was 41 kJ/mol (13%). The reaction enthalpies moved by a mean of 0.1 kJ/mol (0.04%). That leaves out 1 whose repeat hadn't ended.", "products_less_reactants": {"enthalpy_at_298_K_kJ_per_mol": {"ωB97M-V": 359.0, "PBE0-D3(BJ)": 351.0, "r²SCAN-D4": 354.2, "ωB97M(2)": 371.2, "CCSD(T)": 366.5}, "agreement": "The 5 values agree on its sign. They span 20 kJ/mol, or 6% of ωB97M-V's.", "its_parts_kJ_per_mol": {"ωB97M-V electronic energy": 376.0, "spin–orbit shift": -0.8, "PBE0-D3(BJ) zero-point energy": -22.5, "heating to 298 K": 6.4}, "PBE0-D3(BJ)_entropy_at_298_K_J_per_mol_K": 181, "ωB97M-V_Gibbs_energy_at_1_bar_kJ_per_mol": {"298 K": 305, "500 K": 269, "700 K": 233}, "D3(BJ)_dispersion's_part_of_PBE0's_value_kJ_per_mol": 9.2}, "the_broken_bond_in_PBE0-D3(BJ)": {"ligand": "NH2", "distances_Å": {"Ta–N": 1.985}, "bond_order": 1.03, "relaxed_force_constant_N_per_m": 341, "ligand's_intrinsic_charge_e": -0.3, "ligand's_Bader_charge_e": -0.54, "electronic_energy_to_part_the_unrelaxed_fragments_kJ_per_mol": 441, "their_relaxation_afterwards_kJ_per_mol": {"the rest": -69, "the ligand": -5}}, "ceilings_on_the_rate": {"method": "A rough ceiling, as no path was searched: the equilibrium constant, times the rate at which the two products would rejoin if every collision of hard spheres 5 Å across did so, and at most kT/h. A barrier to rejoining, a change of spin or the need to line up makes the real rate lower, perhaps by powers of ten. It's the forward rate alone, in the high-pressure limit, so a small molecule at a reactor's pressure can be far slower, and a surface far faster. The rates aren't checked against measurements, and an error of 10 kJ/mol changes one 8-fold at 300 °C. The methods share their entropies, whose error can be tenfold too, and isn't in the spread.", "200 °C": {"log10_of_the_rate_per_s": {"ωB97M-V": -20.2, "PBE0-D3(BJ)": -19.3, "r²SCAN-D4": -19.7, "ωB97M(2)": -21.6, "CCSD(T)": -21.0}, "spread_across_methods_in_powers_of_ten": 2.2, "in_ωB97M-V": {"set_by": "the products' parting", "ΔH_kJ_per_mol": 359, "log10_of_the_prefactor_of_exp(−ΔH/RT)_per_s": 19.4}}, "300 °C": {"log10_of_the_rate_per_s": {"ωB97M-V": -13.4, "PBE0-D3(BJ)": -12.6, "r²SCAN-D4": -12.9, "ωB97M(2)": -14.5, "CCSD(T)": -14.0}, "spread_across_methods_in_powers_of_ten": 1.8, "in_ωB97M-V": {"set_by": "the products' parting", "ΔH_kJ_per_mol": 358, "log10_of_the_prefactor_of_exp(−ΔH/RT)_per_s": 19.2}}, "400 °C": {"log10_of_the_rate_per_s": {"ωB97M-V": -8.6, "PBE0-D3(BJ)": -7.9, "r²SCAN-D4": -8.2, "ωB97M(2)": -9.5, "CCSD(T)": -9.1}, "spread_across_methods_in_powers_of_ten": 1.6, "in_ωB97M-V": {"set_by": "the products' parting", "ΔH_kJ_per_mol": 357, "log10_of_the_prefactor_of_exp(−ΔH/RT)_per_s": 19.1}}}, "species": [{"species": "TaCl(NH2)4", "name": "tetraamidochlorotantalum", "formula": "H8ClN4Ta", "spin": "singlet", "starts_relaxed": {"by the learned potential": 32, "by DFT, until clearly higher": 2}, "in_PBE0-D3(BJ)": {"bonds_to_the_centre": [{"ligand": "Cl", "count": 1, "distances_Å": {"Ta–Cl": 2.413}, "bond_order": 0.7, "relaxed_force_constant_N_per_m": 152, "ligand's_intrinsic_charge_e": -0.49}, {"ligand": "NH2", "count": 3, "distances_Å": {"Ta–N": 1.984}, "bond_order": 1.03, "relaxed_force_constant_N_per_m": 342, "ligand's_intrinsic_charge_e": -0.3}, {"ligand": "NH2", "count": 1, "distances_Å": {"Ta–N": 1.956}, "bond_order": 1.14, "relaxed_force_constant_N_per_m": 377, "ligand's_intrinsic_charge_e": -0.25}], "angles_degrees": {"Cl–Ta–N": [84, 100, 165], "N–Ta–N": [90, 95, 116, 128]}, "centre's_charge_e": {"intrinsic": 1.61, "Bader": 2.77}, "dipole_moment_D": 4.25, "highest_filled_level_eV": -7.29, "orbital_gap_eV": 6.13, "zero_point_energy_kJ_per_mol": 273.4, "entropy_at_298_K_J_per_mol_K": 416, "strongest_harmonic_infrared_bands_[cm⁻¹,km/mol]": [[489, 141], [542, 140], [665, 131], [683, 138], [1532, 129]], "atoms_Å": "Ta 0.000 0.000 0.000; Cl 0.485 -1.876 1.438; N -1.885 -0.420 0.456; H -2.681 0.027 0.030; H -2.155 -1.226 0.997; N 0.822 1.439 1.038; H 0.372 1.925 1.800; H 1.801 1.685 1.001; N 1.201 -0.944 -1.268; H 1.580 -1.861 -1.090; H 1.352 -0.656 -2.221; N -0.625 1.167 -1.477; H -0.469 2.163 -1.494; H -1.133 0.884 -2.303"}}, {"species": "TaCl(NH2)3", "name": "triamidochlorotantalum", "formula": "H6ClN3Ta", "spin": "doublet", "⟨S²⟩_in_ωB97M-V": 0.752, "starts_relaxed": {"by the learned potential": 32, "by DFT, until clearly higher": 3}, "in_PBE0-D3(BJ)": {"bonds_to_the_centre": [{"ligand": "Cl", "count": 1, "distances_Å": {"Ta–Cl": 2.327}, "bond_order": 0.86, "relaxed_force_constant_N_per_m": 228, "ligand's_intrinsic_charge_e": -0.43}, {"ligand": "NH2", "count": 3, "distances_Å": {"Ta–N": 1.964}, "bond_order": 1.11, "relaxed_force_constant_N_per_m": 363, "ligand's_intrinsic_charge_e": -0.3}], "angles_degrees": {"Cl–Ta–N": [109, 117], "N–Ta–N": [102, 117]}, "centre's_charge_e": {"intrinsic": 1.33, "Bader": 2.33}, "centre's_intrinsic_spin_population": 0.97, "dipole_moment_D": 3.03, "highest_filled_level_eV": -4.31, "orbital_gap_eV": 3.6, "zero_point_energy_kJ_per_mol": 200.5, "entropy_at_298_K_J_per_mol_K": 401, "strongest_harmonic_infrared_bands_[cm⁻¹,km/mol]": [[496, 270], [666, 123], [679, 79], [692, 96], [1556, 86]], "atoms_Å": "Ta 0.000 0.000 0.000; Cl -2.081 -0.885 -0.548; N -0.195 1.196 1.546; H -0.515 2.155 1.486; H -0.030 0.956 2.512; N 0.866 1.168 -1.325; H 1.765 1.625 -1.235; H 0.456 1.401 -2.218; N 1.296 -1.465 0.173; H 1.576 -1.917 1.031; H 1.759 -1.910 -0.610"}}, {"species": "NH2", "name": "aminyl radical", "formula": "H2N", "smiles": "[NH2]", "spin": "doublet", "⟨S²⟩_in_ωB97M-V": 0.753}], "run_times": ["search over shapes, conformers and spins, with the learned potential OrbMol-v2, 3 runs (3 to 14 atoms): 13 to 134 s each on 4 vCPUs (AMD EPYC).", "PBE0-D3(BJ) relaxations and vibrations, in the DFT code, 2 runs (11 to 14 atoms): 247 to 956 s each on 8 vCPUs (AMD EPYC).", "single points in four functionals, with PBE0's charges and bond orders, in the DFT code, 2 runs (11 to 14 atoms): 132 to 144 s each on 8 vCPUs (AMD EPYC).", "PBE0-D3(BJ) relaxations and vibrations, in the DFT code (3 atoms): 11 s on 4 vCPUs (AMD EPYC).", "single points in four functionals, with PBE0's charges and bond orders, in the DFT code (3 atoms): 13 s on 4 vCPUs (AMD EPYC).", "PBE0 single points without and with spin–orbit coupling, in the DFT code, 3 runs (3 to 14 atoms): 6 to 69 s each on 4 vCPUs (AMD EPYC).", "CCSD(T) in a triple-zeta basis, and MP2 in a quadruple-zeta one, in the DFT code, 2 runs (11 to 14 atoms): 263 to 459 s each on 16 vCPUs (AMD EPYC).", "CCSD(T) in a triple-zeta basis, and MP2 in a quadruple-zeta one, in the DFT code (3 atoms): 6 s on 4 vCPUs (AMD EPYC).", "PBE0-D3(BJ) single points of the two unrelaxed fragments, in the DFT code (11 atoms): 21 s on 4 vCPUs (AMD EPYC)."]}